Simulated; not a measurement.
{"formula": "WTe2", "space_group": "P6_3/mmc", "property": "point defect", "of": {"defect": "Nb on W's site"}, "method": {"name": "r²SCAN+rVV10 supercell at one k-point, searched from several starting structures in PBEsol, corrected for its size, and set against HSE06's band edges", "program": "VASP 6.6.1, with our DFT code for the band edges and the permittivity, and pydefect 0.10.1 for the correction", "known_error": "Twenty-four acceptors' levels were 0.26 eV from measured ones on average, and mostly too deep; formation energies were 0.5 eV off for Schottky and Frenkel pairs, nearly all in halides, and a like calculation of neutral oxygen vacancies was 0.8 eV off."}, "notes": ["Charges from +2 to −1 were calculated, in a supercell of 54 atoms whose images lie 10.6 Å apart. There, at one mean-value k-point, away from Γ, VASP relaxed 13 defect structures with PBEsol, and then, with r²SCAN+rVV10, the best at each charge that the defect held. A relaxation stops, often at its first step in the second functional, once it is predicted to gain under 4 meV more in the first or 8 meV in the second, and that gain is counted. One that runs out of steps may have up to 50 meV left. The size correction (after Kumagai and Oba) uses a static permittivity of 8.3 to 18.5 by axis.", "The remaining notes are on the crystal's structure and ground state.", "A real form can lie above another if it is made at high pressure or temperature. DFT can also misrank two forms, as r²SCAN puts rutile above anatase, and hcp Co above bcc.", "Without spin–orbit coupling, a narrow gap in r²SCAN+rVV10 of a compound of Sb, Te, Hg or Tl can be too wide as well as too narrow.", "With spin–orbit coupling a gap in r²SCAN+rVV10 is usually too narrow, so it needn't be nearer the real one than the gap without."], "caution": "Some of these results are doubtful; see the notes after them.", "structure": {"cell": {"a": 3.539, "c": 14.212}, "sites": [["W", "2c", "1/3", "2/3", 0.25], ["Te", "4f", "1/3", "2/3", 0.6234]], "relaxed_in": "r²SCAN+rVV10", "starting_structure": "a calculated one from the Materials Project"}, "values": {"host_band_gap_eV": 1.24, "stable_charges": [0, -1], "further_charges_may_be_stable": true, "transition_levels": [{"charges": "0/-1", "above_valence_band_eV": 0.07, "below_conduction_band_eV": 1.17, "kind": "probably a shallow acceptor"}], "formation_energy_with_fermi_level_at_valence_band_top_eV": {"0": 0.41, "-1": 0.48}, "formation_energy_with_fermi_level_in_mid_gap_eV": -0.14, "growth_for_these_energies": {"favours_the_defect": "most", "chemical_potentials_from_elements_at_0_K_eV": {"Nb": -1.42, "W": 0.0}, "in_equilibrium_with": ["elemental W", "solid NbTe₄ from the Materials Project"]}, "unpaired_electrons": {"0": 1, "-1": 0}}, "ground_state": {"method": "r²SCAN+rVV10", "program": "our DFT code", "energy_above_hull_meV_per_atom": 30, "magnetic_order": "none"}, "notes_on_the_results": {"notes": ["Aligned by the mean electrostatic potential, HSE06's valence-band top lies 0.16 eV below r²SCAN+rVV10's, and its conduction-band bottom 0.11 eV above r²SCAN+rVV10's, whose gap is 0.97 eV with the supercell's settings. These values leave out spin–orbit coupling, which narrows the ground state's gap by 0.19 eV. Unless it is said below, a deep level stays put while those edges move, so its depth changes by that edge's shift.", "At a charge of 0 the hole has a wide orbital made of the band's own states, so that hole's energy is counted from the valence-band top, and moves with it from r²SCAN to HSE06.", "At a charge of 0, with one unpaired electron, it has 6 Te at 2.77 Å, where W had 6 Te at 2.72 Å. At a charge of −1, it has 6 Te at 2.76 Å, where W had 6 Te at 2.72 Å.", "Where Nb has a partly filled d or f shell, its levels are less sure, since r²SCAN misplaces such a shell. At a charge of +1 the defect misses being stable only because an empty level with a wide orbital is taken to move with the valence-band top. If that level is really the defect's own, the defect may turn positive in the gap after all.", "With the Fermi level at the valence-band top, the formation energy is 0.54 eV at a charge of +1. By these runs that charge is never stable, and in a larger cell the defect may not keep it.", "With the Fermi level less than 0.76 eV below the conduction-band bottom its energy is below zero, so it would form until it had pushed the Fermi level back.", "The level (0/−1) is probably shallow, since nearly all of its depth is the correction for the cell's size. Each charge's spin was chosen at a k-point that splits degenerate levels, and in PBEsol unless another came close there, so a higher one may be the true one. Only the nearest neighbours are listed, so longer bonds may be left out.", "The remaining notes are on the crystal's structure and ground state.", "The crystal lies 30 meV per atom above another structure of this formula, one from the Materials Project in space group Pmn2_1."]}, "run_times": {"this_property": ["Our DFT code, r²SCAN single point, 2 runs (6 atoms): 4 s (98 k-points) and 4 s (363 k-points) on 4 vCPUs (AMD EPYC 9R45).", "Our DFT code, r²SCAN single point with band energies, 4 runs (6 atoms): from 4 s (98 k-points, bands at 24 k-points) to 9 s (128 k-points, bands at 4 k-points) on 4 vCPUs, summing to 25 s.", "Our DFT code, HSE06 single point with band energies (6 atoms, 128 k-points, bands at 2 k-points): 77 s on 16 vCPUs (Intel Xeon).", "Our DFT code, r²SCAN DFPT Γ-point phonons, permittivity and Born charges with their ground state (6 atoms, 243 k-points, further k-points of its own for the field's response): 71 s on 4 vCPUs (AMD EPYC 9R45).", "pydefect, finite-size charge corrections, 14 runs: 2 to 4 s each on 4 vCPUs (Intel Xeon), summing to 42 s.", "Its runs, timed or not, include those on the perfect crystal, and any on an element, but not those behind its hull of competing phases."]}}